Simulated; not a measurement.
{"material": "amorphous La₁O₁.₂₉N₀.₁₄ on 4H-SiC", "family": "amorphous insulators on GaN and silicon carbide", "design": {"channel": "4H-SiC", "host": "La", "guest": "La", "share": 0.1, "nitrogen": 0.1}, "what": "one cell of amorphous La₁O₁.₂₉N₀.₁₄", "formula": "La37N5O48", "method": "Quenched from the melt with the learned potential PET-MAD, which also gave the vibrations, and relaxed with its cell in r²SCAN (our DFT code). The gap with vibrations is from one snapshot, so its difference from the gap at rest is noisy. A gap is at Γ. It passes over one filled level for every 20 anions, and up to as many empty ones that are spread over fewer than ten atoms. The optical permittivity is from r²SCAN in VASP.", "check_against_measurements": {"summary": "Barriers for holes were compared with 18 photoemission values from three groups, mostly of simple oxides on GaN. A change of insulator within one group's values was 0.63 eV off, against 1.03 eV for predicting no change, but among the metal oxides alone it was hardly better than predicting no change. Barriers for electrons failed the same check (1.6 eV off, no better than no change), and oxynitrides, the interface's own dipole and the other properties are unchecked.", "properties": {"barrier for holes": {"bar": "missed, with an error in a change of 0.63 eV, where 0.5 was allowed and predicting no change gives 1.03", "least_change_taken_as_resolved": "0.65 eV"}}, "failed": {"barrier for electrons": "an error in a change of 1.63 eV, against a bar of 0.50 and 1.60 for predicting no change"}}, "known_limit": "Against 12 measured cases on GaN and SiC, ten of this method's conduction edges were within about 0.8 eV, as often high as low. MgO's was about 3 eV too low, and that of an oxide of Al and Ti 1.5 eV too high. So a change in the barrier for electrons between insulators was no better than predicting none.", "caveats": ["By our own rule, a cell is partly crystallised if its cations' strongest Bragg peak is over half a perfect crystal's. Glassy ones have 0.15 to 0.4 of it, and some lie between.", "The hybrid's gaps of these glasses can miss those of real films by about 2 eV either way. Silica's is 9.9 eV against a measured 8.9 (Afanas'ev and Stesmans, 2000), and MgO's barriers on GaN are 2.3 eV for holes and 0.1 for electrons, against a measured 1.2 and 2.8 (Supardan and colleagues, 2019)."], "quench_ps": 13.8, "partly_crystallised": false, "density_g_cm3": 6.465, "optical_permittivity_zz": 4.768, "gap_ev": {"r2scan": 2.849, "hse06": 3.671, "dielectric_dependent_pbe0": 4.099, "dielectric_dependent_pbe0_with_vibrations": 4.039}, "cations": {"La": {"anions_around": 6.486, "median_bond_angstrom": 2.488}}, "largest_force_left_ev_angstrom": 0.048, "structure_from_learned_potential": {"lattice_angstrom": [[11.508, 0.0, 0.0], [0.0, 11.508, 0.0], [0.0, 0.0, 11.508]], "sites_fractional": [["O", 0.413, 0.1048, 0.1989], ["O", 0.3796, 0.1494, 0.506], ["La", 0.8282, 0.4201, 0.4782], ["La", 0.984, 0.8697, 0.7649], ["N", 0.7639, 0.2687, 0.0339], ["La", 0.7313, 0.1745, 0.2242], ["La", 0.0041, 0.2251, 0.6967], ["La", 0.511, 0.9588, 0.4442], ["O", 0.3809, 0.6402, 0.181], ["O", 0.8495, 0.3564, 0.2726], ["O", 0.427, 0.9464, 0.6585], ["La", 0.9249, 0.6074, 0.2392], ["O", 0.9454, 0.5969, 0.4422], ["La", 0.2923, 0.8139, 0.8311], ["La", 0.2583, 0.3564, 0.5368], ["La", 0.0376, 0.2742, 0.3075], ["O", 0.8578, 0.2099, 0.5354], ["O", 0.2313, 0.0089, 0.7932], ["O", 0.014, 0.0294, 0.6348], ["La", 0.7558, 0.7225, 0.9589], ["La", 0.2533, 0.1037, 0.317], ["O", 0.9485, 0.6607, 0.8165], ["O", 0.4211, 0.4251, 0.9799], ["O", 0.9805, 0.4141, 0.6262], ["O", 0.2747, 0.9101, 0.4088], ["O", 0.4276, 0.485, 0.4962], ["O", 0.7958, 0.2655, 0.7696], ["O", 0.0573, 0.424, 0.8856], ["O", 0.8972, 0.8411, 0.3409], ["La", 0.3572, 0.682, 0.5615], ["O", 0.4559, 0.6812, 0.7496], ["O", 0.345, 0.1859, 0.9455], ["O", 0.8755, 0.5211, 0.0321], ["O", 0.2429, 0.5145, 0.6751], ["La", 0.0587, 0.5973, 0.6254], ["La", 0.7774, 0.7214, 0.4961], ["O", 0.994, 0.1356, 0.9101], ["O", 0.7621, 0.5617, 0.6283], ["N", 0.559, 0.7588, 0.4892], ["La", 0.5654, 0.5086, 0.6579], ["La", 0.3621, 0.289, 0.1238], ["N", 0.6487, 0.5083, 0.8731], ["O", 0.6454, 0.3614, 0.5274], ["La", 0.8818, 0.0175, 0.4791], ["La", 0.5985, 0.8722, 0.7323], ["La", 0.5268, 0.968, 0.072], ["N", 0.2853, 0.3265, 0.3219], ["O", 0.1886, 0.7997, 0.6467], ["La", 0.4711, 0.6216, 0.9679], ["La", 0.0635, 0.6448, 0.9859], ["La", 0.2552, 0.4186, 0.8444], ["O", 0.1427, 0.9731, 0.1848], ["La", 0.2854, 0.826, 0.1914], ["La", 0.2354, 0.5306, 0.2765], ["La", 0.6738, 0.185, 0.6237], ["O", 0.7323, 0.5804, 0.3303], ["O", 0.5977, 0.0881, 0.8179], ["La", 0.5511, 0.6743, 0.2934], ["O", 0.7418, 0.007, 0.0994], ["La", 0.7075, 0.454, 0.137], ["La", 0.8437, 0.4736, 0.8089], ["O", 0.1395, 0.2164, 0.1328], ["La", 0.3976, 0.137, 0.7587], ["La", 0.9774, 0.3264, 0.0383], ["La", 0.9411, 0.9306, 0.1684], ["La", 0.791, 0.0951, 0.9123], ["O", 0.795, 0.8893, 0.8354], ["O", 0.4965, 0.8669, 0.2441], ["O", 0.946, 0.7969, 0.5792], ["La", 0.1769, 0.0588, 0.987], ["O", 0.3403, 0.9054, 0.0161], ["La", 0.4967, 0.2999, 0.3977], ["O", 0.4992, 0.3195, 0.7251], ["N", 0.1934, 0.6172, 0.4526], ["O", 0.5599, 0.3296, 0.2072], ["O", 0.1121, 0.7104, 0.2204], ["La", 0.2183, 0.0118, 0.5918], ["O", 0.2559, 0.6238, 0.9247], ["O", 0.5675, 0.82, 0.9333], ["O", 0.8995, 0.7535, 0.0878], ["O", 0.1229, 0.1841, 0.4695], ["La", 0.5873, 0.3196, 0.9079], ["O", 0.2188, 0.2547, 0.7097], ["O", 0.9158, 0.1043, 0.2877], ["La", 0.0917, 0.7856, 0.4221], ["O", 0.7051, 0.9746, 0.5764], ["O", 0.063, 0.4583, 0.1915], ["O", 0.6304, 0.641, 0.1025], ["O", 0.1051, 0.8387, 0.9297], ["O", 0.6264, 0.1311, 0.3991]]}, "structure_after_r2scan": {"lattice_angstrom": [[12.026, -0.184, 0.013], [-0.184, 11.134, -0.1], [0.013, -0.1, 11.47]], "sites_fractional": [["O", 0.4369, 0.1445, 0.2277], ["O", 0.3682, 0.1559, 0.515], ["La", 0.8106, 0.431, 0.4667], ["La", 0.9655, 0.8661, 0.7732], ["N", 0.6819, 0.2329, 0.0491], ["La", 0.7354, 0.1463, 0.2386], ["La", 0.009, 0.2515, 0.7007], ["La", 0.504, 0.9415, 0.4346], ["O", 0.3708, 0.6231, 0.1886], ["O", 0.8101, 0.343, 0.2759], ["O", 0.4352, 0.9364, 0.646], ["La", 0.9168, 0.6115, 0.2345], ["O", 0.945, 0.5957, 0.4378], ["La", 0.2933, 0.8045, 0.8348], ["La", 0.2697, 0.3649, 0.5467], ["La", 0.0273, 0.2772, 0.3609], ["O", 0.8731, 0.2169, 0.5239], ["O", 0.2576, 0.009, 0.7982], ["O", 0.0126, 0.0453, 0.6763], ["La", 0.7304, 0.787, 0.017], ["La", 0.2652, 0.0965, 0.3287], ["O", 0.9667, 0.6558, 0.7997], ["O", 0.4235, 0.4255, 0.9747], ["O", 0.056, 0.3824, 0.5476], ["O", 0.2848, 0.8909, 0.4155], ["O", 0.4333, 0.4925, 0.4848], ["O", 0.8142, 0.2728, 0.7817], ["O", 0.0478, 0.4117, 0.856], ["O", 0.91, 0.8383, 0.329], ["La", 0.3503, 0.6935, 0.5573], ["O", 0.4572, 0.6837, 0.7518], ["O", 0.4051, 0.1629, 0.9637], ["O", 0.8763, 0.4986, 0.0307], ["O", 0.2417, 0.5298, 0.6771], ["La", 0.0662, 0.5901, 0.6173], ["La", 0.7783, 0.7362, 0.4912], ["O", 0.9786, 0.1138, 0.9863], ["O", 0.7613, 0.5709, 0.6245], ["N", 0.5635, 0.7481, 0.4881], ["La", 0.562, 0.5212, 0.6538], ["La", 0.372, 0.3074, 0.1267], ["N", 0.6394, 0.5096, 0.8704], ["O", 0.642, 0.3522, 0.5413], ["La", 0.9149, 0.0082, 0.4797], ["La", 0.5966, 0.8672, 0.7312], ["La", 0.5034, 0.0107, 0.0641], ["N", 0.2331, 0.3072, 0.3349], ["O", 0.1892, 0.7959, 0.6546], ["La", 0.482, 0.6237, 0.9677], ["La", 0.0608, 0.6531, 0.9796], ["La", 0.257, 0.4165, 0.849], ["O", 0.1623, 0.9955, 0.1746], ["La", 0.2963, 0.8132, 0.1876], ["La", 0.215, 0.518, 0.2726], ["La", 0.7026, 0.1654, 0.6117], ["O", 0.7338, 0.5852, 0.3365], ["O", 0.6028, 0.0982, 0.7847], ["La", 0.5366, 0.6251, 0.3065], ["O", 0.757, 0.9807, 0.0981], ["La", 0.7009, 0.4381, 0.1299], ["La", 0.8272, 0.4934, 0.8216], ["O", 0.1942, 0.2896, 0.0239], ["La", 0.405, 0.134, 0.7315], ["La", 0.0036, 0.3264, 0.0369], ["La", 0.968, 0.9469, 0.1529], ["La", 0.7843, 0.1023, 0.9199], ["O", 0.7831, 0.8935, 0.8436], ["O", 0.4794, 0.8773, 0.2365], ["O", 0.9628, 0.8147, 0.5706], ["La", 0.1945, 0.0669, 0.978], ["O", 0.336, 0.9111, 0.0187], ["La", 0.5027, 0.2904, 0.4039], ["O", 0.4441, 0.3465, 0.7233], ["N", 0.1975, 0.6197, 0.4452], ["O", 0.5311, 0.4058, 0.2409], ["O", 0.1097, 0.7013, 0.2115], ["La", 0.199, 0.0013, 0.6047], ["O", 0.2512, 0.6256, 0.9397], ["O", 0.5557, 0.8433, 0.9348], ["O", 0.9097, 0.7571, 0.0769], ["O", 0.1002, 0.0876, 0.4474], ["La", 0.5674, 0.3105, 0.8894], ["O", 0.2098, 0.2431, 0.7105], ["O", 0.919, 0.107, 0.2804], ["La", 0.0957, 0.7845, 0.4086], ["O", 0.7357, 0.9547, 0.5744], ["O", 0.0383, 0.4369, 0.212], ["O", 0.622, 0.6372, 0.1133], ["O", 0.1039, 0.8489, 0.9257], ["O", 0.6233, 0.1228, 0.4127]]}, "run_times": ["r²SCAN and HSE06 on the channel's crystal in our DFT code (8 atoms): 8 s on 16 vCPUs (Intel Xeon).", "melt, quench and vibrations of the glass with PET-MAD, 6 runs (90 atoms): 1,530 to 3,086 s each on 4 vCPUs (AMD EPYC).", "r²SCAN relaxation of the glass in our DFT code, 6 runs (90 atoms): 169 to 448 s each on 16 vCPUs (AMD EPYC, Intel Xeon).", "levels of the glass in our DFT code, once with HSE06 and twice with dielectric-dependent PBE0, 6 runs (90 atoms): 265 to 980 s each on 16 vCPUs (AMD EPYC, Intel Xeon).", "melt and quench of the insulator on the channel with PET-MAD, 10 runs (262 atoms): 1,226 to 5,669 s each on 16 vCPUs (AMD EPYC, Intel Xeon).", "r²SCAN relaxation of the stack in our DFT code, 10 runs (358 atoms): 245 to 482 s each on 16 vCPUs (AMD EPYC, Intel Xeon)."]}